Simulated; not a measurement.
{"material": "amorphous SiO₂/largely crystalline HfO₂ with an oxide layer of 75% Zr and 25% Gd", "family": "dipole layers between amorphous silica and largely crystalline hafnia", "design": {"dopant": "Gd", "codopant": "Zr", "share": 75}, "added_cations_1e14_per_cm2": {"Gd": 1.81, "Zr": 5.44}, "method": "Learned potentials made this structure. NEP89 quenched the two films, and PET-MAD relaxed them, and then, with every mass set to 25 u, melted the middle of the stack at 5000 K, held it at 3200 K for 4.5 ps, cooled it to 1400 K in 9 ps and then to 100 K, and relaxed it. r²SCAN in VASP at 420 eV (PAW, Γ point, dipole correction) then relaxed it for up to 12 steps, towards 0.12 eV/Å. Atoms tagged 0 stayed where the potentials put them, and those tagged 2 moved as one body. A threshold shift is the vacuum step of a blank, which is the same stack with a layer of HfO₂, less this stack's. The learned potential is poor for open 4f shells, so it melted Y in place of Gd, and only the DFT relaxation tells the two apart. There Gd is trivalent, with its 4f electrons held in the core, so their levels are left out of the gap. Our DFT code has no PAW file of Eu, Gd or Yb with 4f in the core, so VASP calculated these cells. The undoped ones are our DFT code's.", "check_against_measurements": "This method missed its check: for six elements, differences between mean shifts were 0.32 V off, where 0.25 was allowed and predicting no change gives 0.44. That supports a large change's direction, and not its size. The other quantities are unchecked. Measured with Gd alone, in other stacks: about −0.35 V from a cap of unknown dose, though +0.11 V without the gate's silicon overlayer (Caraveo-Frescas et al., Applied Physics Letters, 2012). No measured shift was compared for Zr.", "limits": "There is no silicon channel, gate metal or fixed charge, and the layer was put at the interface by hand. The potentials have no explicit long-range electrostatics. PET-MAD's energies favour large dipoles more than r²SCAN's do, so it probably exaggerates differences between layers. The slab's free faces can set its gap. The melt's height is fixed by an assumed volume for each oxide, which the added thickness mostly repeats.", "note": "This is one small glass. Its step scatters from glass to glass by 0.6 to 1.2 V, depending on the layer, so only the mean of many is a prediction. A state's shares are of its weight inside VASP's PAW spheres, and another division would give other shares.", "zero_of_the_shifts": "The blank only adds HfO₂ to HfO₂, which should shift nothing, yet its vacuum step lies 0.26 ± 0.05 V from that of the stack with no layer, for an unknown cause. So the zero of these shifts is unsure by about that much, and those from the blank were mostly more negative than the measured ones. This layer's mean shift is negative from the blank and positive from the stack with no layer, so the calculation doesn't show which way it moves a threshold.", "threshold_shift_of_all_cells_V": {"mean": -0.094, "standard_error": 0.072, "cells": 128, "mean_from_the_stack_with_no_layer": 0.171}, "r2SCAN": {"vacuum_step_hafnia_less_silica_eV": -1.102, "slab_gap_eV": 4.194, "highest_filled_state_shares": {"Si": 0.0, "O": 0.92, "Hf": 0.08, "Zr": 0.0, "Gd": 0.0}, "lowest_empty_state_shares": {"Si": 0.0, "O": 0.13, "Hf": 0.86, "Zr": 0.01, "Gd": 0.0}, "threshold_shift_V": -0.424, "largest_force_left_eV_per_angstrom": 0.083, "dopants": {"Gd": {"effective_coordination_number": 3.52, "oxygen_bond_angstrom": 2.214, "share_of_its_oxygens_on_Si": 0.71, "share_of_its_oxygens_on_Hf": 0.14}, "Zr": {"effective_coordination_number": 4.59, "oxygen_bond_angstrom": 2.045, "share_of_its_oxygens_on_Si": 0.5, "share_of_its_oxygens_on_Hf": 0.38}}, "Si_O_Si_bridges": 39, "oxygens_on_one_Si": 18, "O_O_bonds": 0}, "structure_from_the_learned_potentials": {"cell_angstrom": [10.5, 10.5, 29.0], "elements": "Si Si O O Si O Si O Si Si O O O O O O Si O O Si O O Si O O O O O Si O O O O Si O O Si Si O O Si O Si Si O O Si Si O O O O O O Si O O O O O O O Si O O Si O Si Si O O Si O O O Hf Hf O Hf Hf O Hf Hf O O O O O O Hf O O O O O O O O O Hf Hf O O O Hf Hf O O O Hf O O O O Hf O Hf O O Hf Hf O Hf Hf Hf Hf O O O O O Hf O Hf O O O O O Hf O O O Hf O Zr Gd O O O O Gd Zr Zr O O O O O O O O Zr Zr O O Zr", "tags": "10101111000111100010000110110000000110011110001110101001110001100001000111221222111212212211122122212112111212222121112212112121112222112121112211111111111111111111111", "positions_angstrom": [[9.98, 5.208, 14.183], [3.743, 7.962, 6.075], [10.444, 10.06, 9.611], [6.683, 7.696, 7.97], [1.727, 2.252, 10.443], [1.28, 7.78, 9.459], [3.939, 1.203, 12.021], [2.686, 5.629, 9.171], [7.82, 4.75, 7.128], [2.595, 2.684, 7.404], [5.491, 1.182, 6.241], [2.055, 3.739, 11.086], [3.4, 5.439, 12.466], [4.343, 8.101, 11.65], [4.279, 0.104, 13.143], [7.615, 5.301, 8.646], [2.109, 6.927, 8.384], [10.08, 1.79, 8.24], [6.258, 6.85, 10.38], [6.416, 6.373, 8.854], [4.412, 10.348, 8.203], [3.906, 3.559, 7.723], [4.159, 0.345, 6.667], [6.078, 9.471, 10.045], [4.804, 1.076, 10.672], [9.396, 4.462, 6.964], [4.11, 2.782, 12.506], [1.413, 7.645, 12.778], [6.806, 7.455, 6.358], [1.114, 6.364, 7.252], [6.284, 1.548, 8.738], [2.072, 2.208, 8.84], [2.573, 7.153, 5.222], [4.028, 4.717, 8.844], [5.128, 5.672, 8.191], [8.692, 5.912, 19.054], [10.228, 8.47, 9.457], [6.64, 1.864, 7.172], [7.368, 5.939, 6.102], [3.278, 6.113, 20.149], [2.235, 0.82, 16.555], [3.441, 4.524, 15.713], [8.416, 1.016, 12.181], [9.496, 8.738, 6.43], [3.752, 9.564, 5.775], [1.523, 3.654, 6.731], [2.189, 5.542, 15.624], [9.808, 1.049, 9.707], [4.481, 4.194, 10.306], [0.493, 5.216, 5.035], [6.762, 8.51, 12.48], [6.892, 3.44, 6.895], [3.472, 1.734, 17.04], [9.544, 8.254, 7.991], [1.056, 6.641, 5.66], [10.364, 9.353, 15.887], [9.624, 7.625, 10.663], [0.162, 2.045, 10.639], [3.296, 7.754, 7.639], [2.926, 1.389, 6.514], [8.011, 1.134, 6.775], [8.407, 0.916, 10.512], [3.581, 4.055, 11.664], [10.473, 7.84, 5.477], [5.292, 7.533, 5.742], [9.605, 1.288, 6.746], [10.063, 10.273, 6.365], [5.426, 0.32, 9.415], [0.107, 3.94, 6.027], [7.954, 8.522, 5.888], [10.096, 2.412, 5.638], [5.889, 8.257, 11.13], [2.814, 7.033, 15.247], [5.63, 2.572, 14.976], [1.826, 4.13, 22.148], [8.545, 0.629, 23.53], [3.539, 4.036, 19.979], [4.544, 7.635, 21.955], [3.299, 0.631, 23.54], [5.96, 2.381, 22.43], [6.78, 6.016, 16.82], [10.235, 9.579, 17.738], [1.723, 0.586, 19.897], [9.796, 4.134, 21.944], [8.076, 3.668, 19.775], [9.795, 0.632, 21.948], [4.595, 2.385, 23.906], [5.782, 9.324, 20.363], [4.544, 0.635, 21.952], [0.712, 5.881, 22.43], [9.18, 6.578, 14.683], [0.515, 2.287, 20.349], [9.656, 3.046, 17.96], [9.794, 7.633, 21.945], [1.825, 7.633, 22.15], [6.925, 0.87, 12.919], [9.843, 2.384, 23.904], [7.403, 9.382, 23.954], [7.402, 5.877, 23.959], [7.029, 9.61, 17.144], [5.96, 9.381, 22.432], [6.18, 0.619, 18.227], [5.605, 8.358, 17.844], [2.152, 2.382, 23.965], [9.46, 7.513, 19.831], [7.622, 2.06, 18.689], [3.315, 7.487, 18.017], [2.153, 9.382, 23.964], [0.448, 9.555, 20.247], [3.297, 7.632, 23.542], [7.074, 0.631, 22.138], [4.545, 4.139, 21.954], [1.824, 0.632, 22.152], [3.286, 9.788, 19.662], [0.712, 2.381, 22.433], [4.74, 4.298, 18.463], [4.08, 8.432, 16.338], [8.458, 8.704, 18.492], [9.844, 9.378, 23.904], [8.548, 7.628, 23.531], [10.115, 4.009, 19.72], [7.401, 2.379, 23.953], [4.89, 0.582, 19.82], [4.606, 7.722, 19.694], [0.711, 9.381, 22.433], [1.797, 6.308, 18.724], [7.075, 4.132, 22.14], [1.243, 0.54, 17.921], [6.879, 4.984, 14.035], [9.334, 3.92, 14.988], [7.071, 7.629, 22.146], [3.297, 4.131, 23.541], [9.843, 5.879, 23.901], [8.548, 4.129, 23.529], [5.965, 6.213, 20.067], [9.369, 10.382, 12.804], [4.594, 5.882, 23.916], [1.752, 4.244, 19.116], [2.151, 5.882, 23.961], [6.871, 5.09, 18.613], [0.383, 7.758, 18.439], [8.234, 1.593, 15.348], [4.596, 9.384, 23.91], [5.957, 5.879, 22.437], [2.428, 1.144, 11.391], [7.415, 2.985, 14.107], [0.631, 6.19, 11.329], [6.063, 2.182, 20.273], [1.097, 5.181, 14.473], [0.384, 5.962, 20.315], [1.332, 5.608, 16.959], [9.819, 8.694, 13.961], [3.339, 7.291, 13.156], [9.846, 2.263, 16.142], [5.442, 9.996, 15.868], [7.632, 8.819, 15.221], [8.642, 2.563, 12.584], [9.862, 5.2, 12.594], [3.291, 1.976, 19.968], [2.724, 9.845, 16.133], [1.176, 1.591, 15.613], [8.787, 0.579, 17.679], [6.049, 9.842, 13.908], [4.707, 3.214, 16.519], [6.775, 3.288, 17.451], [5.097, 7.767, 14.551], [7.048, 6.637, 14.994]]}, "structure_after_r2SCAN": {"cell_angstrom": [10.5, 10.5, 29.0], "elements": "Si Si O O Si O Si O Si Si O O O O O O Si O O Si O O Si O O O O O Si O O O O Si O O Si Si O O Si O Si Si O O Si Si O O O O O O Si O O O O O O O Si O O Si O Si Si O O Si O O O Hf Hf O Hf Hf O Hf Hf O O O O O O Hf O O O O O O O O O Hf Hf O O O Hf Hf O O O Hf O O O O Hf O Hf O O Hf Hf O Hf Hf Hf Hf O O O O O Hf O Hf O O O O O Hf O O O Hf O Zr Gd O O O O Gd Zr Zr O O O O O O O O Zr Zr O O Zr", "tags": "10101111000111100010000110110000000110011110001110101001110001100001000111221222111212212211122122212112111212222121112212112121112222112121112211111111111111111111111", "positions_angstrom": [[9.793, 5.42, 14.019], [3.743, 7.962, 6.075], [10.442, 10.084, 9.617], [6.683, 7.696, 7.97], [1.66, 2.301, 10.423], [1.277, 7.8, 9.435], [3.851, 1.265, 11.978], [2.683, 5.625, 9.15], [7.82, 4.75, 7.128], [2.595, 2.684, 7.404], [5.491, 1.182, 6.241], [1.982, 3.803, 11.037], [3.27, 5.58, 12.346], [4.351, 8.197, 11.477], [4.153, 0.144, 13.082], [7.615, 5.301, 8.646], [2.109, 6.927, 8.384], [10.08, 1.79, 8.24], [6.294, 6.868, 10.375], [6.416, 6.373, 8.854], [4.412, 10.348, 8.203], [3.906, 3.559, 7.723], [4.159, 0.345, 6.667], [6.148, 9.535, 10.037], [4.706, 1.097, 10.627], [9.396, 4.462, 6.964], [4.005, 2.849, 12.464], [1.398, 7.868, 12.64], [6.806, 7.455, 6.358], [1.114, 6.364, 7.252], [6.284, 1.548, 8.738], [2.072, 2.208, 8.84], [2.573, 7.153, 5.222], [4.028, 4.717, 8.844], [5.128, 5.672, 8.191], [8.516, 6.192, 18.752], [10.229, 8.492, 9.456], [6.64, 1.864, 7.172], [7.368, 5.939, 6.102], [3.082, 6.471, 19.871], [2.093, 1.138, 16.276], [3.235, 4.784, 15.468], [8.265, 1.174, 12.029], [9.496, 8.738, 6.43], [3.752, 9.564, 5.775], [1.523, 3.654, 6.731], [2.007, 5.826, 15.379], [9.787, 1.064, 9.689], [4.459, 4.22, 10.316], [0.493, 5.216, 5.035], [6.751, 8.509, 12.478], [6.892, 3.44, 6.895], [3.348, 2.013, 16.816], [9.544, 8.254, 7.991], [1.056, 6.641, 5.66], [10.22, 9.788, 15.732], [9.632, 7.664, 10.67], [0.096, 2.097, 10.621], [3.296, 7.754, 7.639], [2.926, 1.389, 6.514], [8.011, 1.134, 6.775], [8.336, 0.975, 10.381], [3.498, 4.14, 11.638], [10.473, 7.84, 5.477], [5.292, 7.533, 5.742], [9.605, 1.288, 6.746], [10.063, 10.273, 6.365], [5.412, 0.343, 9.414], [0.107, 3.94, 6.027], [7.954, 8.522, 5.888], [10.096, 2.412, 5.638], [5.934, 8.294, 11.082], [2.68, 7.307, 15.058], [5.492, 2.871, 14.747], [1.645, 4.508, 21.821], [8.364, 1.007, 23.203], [3.347, 4.422, 19.695], [4.363, 8.013, 21.627], [3.118, 1.01, 23.212], [5.779, 2.759, 22.102], [6.603, 6.319, 16.57], [10.081, 9.93, 17.606], [1.562, 1.012, 19.588], [9.615, 4.512, 21.616], [7.904, 3.983, 19.495], [9.614, 1.01, 21.62], [4.414, 2.763, 23.579], [5.562, 9.702, 20.063], [4.364, 1.013, 21.624], [0.531, 6.26, 22.102], [9.07, 6.832, 14.506], [0.341, 2.67, 20.042], [9.471, 3.329, 17.686], [9.613, 8.011, 21.617], [1.644, 8.012, 21.822], [6.76, 0.976, 12.676], [9.662, 2.762, 23.576], [7.222, 9.76, 23.626], [7.221, 6.255, 23.631], [6.875, 9.894, 16.963], [5.779, 9.76, 22.104], [6.032, 0.949, 17.962], [5.43, 8.644, 17.622], [1.971, 2.76, 23.638], [9.243, 7.786, 19.542], [7.456, 2.387, 18.415], [3.105, 7.852, 17.779], [1.972, 9.76, 23.637], [0.286, 9.977, 19.887], [3.116, 8.01, 23.214], [6.893, 1.009, 21.811], [4.364, 4.517, 21.627], [1.644, 1.01, 21.824], [3.096, 10.213, 19.306], [0.531, 2.759, 22.106], [4.56, 4.658, 18.185], [3.919, 8.739, 16.131], [8.273, 9.025, 18.286], [9.663, 9.756, 23.577], [8.368, 8.006, 23.203], [9.911, 4.36, 19.4], [7.22, 2.757, 23.625], [4.694, 0.966, 19.504], [4.428, 8.068, 19.418], [0.53, 9.759, 22.105], [1.601, 6.658, 18.441], [6.894, 4.51, 21.812], [1.04, 0.953, 17.615], [6.781, 5.257, 13.814], [9.203, 4.13, 14.839], [6.89, 8.008, 21.819], [3.116, 4.509, 23.213], [9.662, 6.257, 23.574], [8.367, 4.507, 23.201], [5.786, 6.558, 19.787], [9.261, 10.604, 12.701], [4.413, 6.26, 23.588], [1.582, 4.612, 18.817], [1.97, 6.26, 23.633], [6.673, 5.395, 18.34], [0.162, 8.065, 18.172], [8.065, 1.816, 15.116], [4.415, 9.762, 23.583], [5.776, 6.257, 22.11], [2.334, 1.197, 11.384], [7.288, 3.265, 13.91], [0.66, 6.181, 11.34], [5.877, 2.552, 19.963], [0.941, 5.48, 14.185], [0.198, 6.303, 20.019], [1.112, 5.948, 16.685], [9.922, 8.926, 13.789], [3.31, 7.496, 12.996], [9.714, 2.398, 15.936], [5.295, 10.272, 15.681], [7.491, 9.077, 15.115], [8.432, 2.745, 12.364], [9.622, 5.336, 12.438], [3.114, 2.378, 19.708], [2.565, 10.144, 15.898], [1.098, 1.935, 15.287], [8.624, 0.885, 17.473], [5.998, 10.002, 13.785], [4.553, 3.52, 16.281], [6.592, 3.613, 17.197], [4.968, 8.013, 14.396], [6.94, 6.936, 14.739]]}, "run_times": ["melt and quench of 2 cells with the learned potential PET-MAD, 64 runs (167 atoms): 2,199 to 8,080 s each on 4 vCPUs (AMD EPYC, Intel Xeon).", "r²SCAN relaxation in VASP, 128 runs (167 atoms): 835 to 5,429 s each on 16 vCPUs (AMD EPYC, Intel Xeon).", "HSE06 single point in VASP, 4 runs (167 atoms): 1,705 to 3,071 s each on 16 vCPUs (AMD EPYC, Intel Xeon)."]}